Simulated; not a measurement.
{"formula": "SrRhIrGe2", "space_group": "P4/nmm", "property": "relaxed structure and formation energy", "method": {"name": "r²SCAN", "program": "dft", "known_error": "On alloys and other crystals with few anions or none in our tests, it missed measured formation enthalpies by 0.05 eV per atom and volumes by 1.5% on average. Its competing phases and elements may have used any of our builds. Put on one zero, their energies agreed within 0.13 meV per atom in nine of ten, but about one magnetic run in fifty ended in another state."}, "notes": ["A learned potential took the relaxation's first steps, and DFT finished it. No distortion of lower symmetry was looked for, except any that an order of spins or orbitals brings, so the crystal may be unstable against one.", "The values with spin–orbit coupling rest on a further run, with no atom moved. All the others leave it out.", "The hull is built from a list of measured and predicted phases of these elements, in the same method. Most of those were relaxed by a learned potential and then loosely by DFT, which in a few left the potential's cell as it was.", "In our tests the cohesive energies of 22 transition metals missed by 0.4 eV per atom on average, and a compound carries its elements' errors in proportion.", "The states at the Fermi level are averaged over about 0.1 eV.", "A label such as Ge1 counts that element's sites, in the structure's order.", "The formation energy is relative to fcc Sr (ferromagnetic in r²SCAN, unlike the real metal; the moments lower that metal by about 8 meV per Sr atom), fcc Rh, fcc Ir and diamond Ge."], "values": {"formation_energy_eV_per_atom": -0.723, "energy_above_hull_meV_per_atom": 68, "cohesive_energy_eV_per_atom": 5.15, "band_gap_eV": 0.0, "states_at_fermi_level_per_eV_per_atom": 0.46, "unenhanced_sommerfeld_coefficient_mJ_per_K2_per_mol_of_atoms": 1.09, "density_g_per_cm3": 9.34, "volume_Å3_per_atom": 18.78, "magnetic_order": "none", "formation_energy_with_spin_orbit_eV_per_atom": -0.717, "band_gap_with_spin_orbit_eV": 0.0, "states_at_fermi_level_with_spin_orbit_per_eV_per_atom": 0.43, "dimensions_of_bonding": 3, "is_polar": false, "nearest_neighbours_Å": {"Rh–Ge": 2.49, "Ir–Ge": 2.51, "Sr–Ir": 3.3}, "neighbours": {"Sr": "4 Ir at 3.30 Å, 8 Ge at 3.31 Å and 4 Rh at 3.32 Å [1 more Ge at 3.77 Å]", "Rh": "4 Ge at 2.49 Å, 4 Rh at 3.05 Å and 4 Sr at 3.32 Å", "Ir": "5 Ge at 2.51 Å and 4 Sr at 3.30 Å", "Ge1": "4 Ir at 2.51 Å, 4 Ge at 3.05 Å and 4 Sr at 3.31 Å", "Ge2": "4 Rh at 2.49 Å, 1 Ir at 2.51 Å and 4 Sr at 3.31 Å [1 more Sr at 3.77 Å]"}, "shortest_distances_of_other_pairs_Å": {"Ir–Ir": 3.97}, "lowest_mixture_of_other_formulas": [{"formula": "Sr2Rh3IrGe4", "space_group": "P-4m2", "share_of_atoms": 0.667, "formation_energy_eV_per_atom": -0.821, "structure_is_by_analogy": true}, {"formula": "SrIr2Ge2", "space_group": "I4/mmm", "share_of_atoms": 0.333, "formation_energy_eV_per_atom": -0.721, "structure_is_from": "the Materials Project"}], "energy_above_that_mixture_meV_per_atom": 65}, "structure": {"origin_choice": 2, "cell": {"a": 4.319, "c": 10.069}, "sites": [["Sr", "2c", 0.25, 0.25, 0.2506], ["Rh", "2a", 0.75, 0.25, 0], ["Ir", "2c", 0.25, 0.25, 0.6263], ["Ge", "2b", 0.75, 0.25, 0.5], ["Ge", "2c", 0.25, 0.25, 0.8759]], "relaxed_in": "r²SCAN", "before_relaxation": {"source": "a calculated one from the Open Quantum Materials Database", "space_group": "P4/nmm", "origin_choice": 2, "cell": {"a": 4.347, "c": 10.177}, "sites": [["Sr", "2c", 0.25, 0.25, 0.2499], ["Rh", "2a", 0.75, 0.25, 0], ["Ir", "2c", 0.25, 0.25, 0.6268], ["Ge", "2b", 0.75, 0.25, 0.5], ["Ge", "2c", 0.25, 0.25, 0.875]]}}, "notes_on_the_results": {"notes": ["The crystal lies 68 meV per atom above another structure of this formula, one from OQMD in space group I-4m2. That structure has a formation energy of −0.792 eV per atom and 19.1 Å³ per atom, and is listed with 5 atoms in its primitive cell. On its own mesh of k-points, that structure's gap is zero in r²SCAN.", "No lower state came from starting with parallel or opposed spins."]}, "run_times": {"relaxation_and_ground_state": ["The learned potential PET-MAD, first guess at the structure, which DFT may not use (10 atoms): 11 s on 4 vCPUs (AMD EPYC).", "r²SCAN single point, 8 runs (10 atoms): from 9 s (196 k-points, light settings) to 23 s (192 k-points, spin-polarised, light settings) on 4 vCPUs (Intel Xeon), summing to 2.1 min.", "r²SCAN single point, 4 runs (20 atoms, spin-polarised, light settings): from 12 s (98 k-points) to 16 s (96 k-points) on 16 vCPUs, summing to 59 s.", "r²SCAN relaxation (10 atoms, 196 k-points, 6 steps): 40 s on 4 vCPUs (Intel Xeon).", "r²SCAN relaxation (10 atoms, 486 k-points, 5 steps): 9 s on 16 vCPUs (AMD EPYC).", "r²SCAN single point with band energies (10 atoms, 256 k-points, bands at 126 k-points): 12 s on 16 vCPUs (AMD EPYC).", "r²SCAN single point with density of states (10 atoms, 147 k-points, 1,176-point k-mesh for the density of states): 17 s on 4 vCPUs (Intel Xeon).", "r²SCAN+SOC single point with density of states (10 atoms, 147 k-points, 1,176-point k-mesh for the density of states): 26 s on 16 vCPUs (AMD EPYC).", "Together these used 41 vCPU-minutes."]}}